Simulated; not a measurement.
{"formula": "RhAu2Sn4", "space_group": "C2/m", "property": "Bader charges", "method": {"name": "r²SCAN, with Bader's analysis of the density", "program": "our DFT code", "known_error": "In our tests on over 100 crystals, our DFT code's and VASP's mean charges of an element differed by 0.01 e in the median, and by about 0.3 e at most, in perchlorates, where our DFT code's match a calculation with all the electrons."}, "notes": ["Sites are numbered by element in the order of the structure's list, and are given only where an element's atoms differ by 0.05 e or more.", "A Bader charge is not an oxidation state: in a salt it's usually smaller, and in an alloy it also counts how the atoms share the space.", "Our own script averages the atoms' charges, and gives any maximum of the density on a bond between two like atoms of a non-metal or metalloid to those atoms.", "Electrons between the atoms, as in an electride, count as an atom's unless the density has a maximum there.", "The values leave out spin–orbit coupling."], "structure": {"cell": {"a": 13.028, "b": 4.096, "c": 6.825, "beta": 119.93}, "sites": [["Rh", "2a", 0, 0, 0], ["Au", "4i", 0.257, 0, 0.2707], ["Sn", "4i", 0.1015, 0, 0.4513], ["Sn", "4i", 0.3811, 0, 0.0408]], "relaxed_in": "r²SCAN", "starting_structure": "a calculated one from the Alexandria database"}, "values": {"mean_charges_e": {"Rh": -0.76, "Au": -0.84, "Sn": 0.61}, "charges_of_unlike_sites_e": {"Sn1": 0.52, "Sn2": 0.7}, "mean_basin_volumes_Å3": {"Rh": 19.6, "Au": 24.9, "Sn": 22.1}}, "ground_state": {"method": "r²SCAN", "program": "our DFT code", "energy_above_hull_meV_per_atom": 13, "magnetic_order": "none"}, "run_times": {"this_property": ["Our DFT code, r²SCAN single point with Bader charges (7 atoms, 640 k-points): 16 s on 16 vCPUs (AMD EPYC)."]}}